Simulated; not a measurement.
{"formula": "RbAg2IrCl6", "space_group": "R-3", "property": "orbital make-up of the electronic states", "method": {"name": "r²SCAN+rVV10, with Löwdin's projections of the states", "program": "our DFT code", "known_error": "In our tests on 61 crystals, our DFT code and VASP agreed within 0.05 eV on a centre and 1 point on a share nine times in ten, but another choice of orbitals often changes a share by 10 to 60% of itself, and typically moves a centre by 0.1 eV, or by 0.3 for an early metal's d and 0.7 for a metal's p."}, "notes": ["Our DFT code projects the states on free atoms' orbitals, made orthogonal by Löwdin's method, and our own script averages over energy, so counts and shares are approximate.", "A shell's centre is the mean energy of the middle 80% of its filled states, over all its element's atoms, and its marks are the means around their 10% and 90% points. Its count includes its share of the bonds, so a formally empty shell has one too.", "Energies are from the valence-band top, and states are counted down to −12 eV, or −17 for Rb 4p and Cl 3p. A shell may have gaps between its marks, so its centre is a mean and needn't be a level. Weight in a distant band can pull a mark far out, and the centre too.", "The shares of the highest filled and the lowest empty state are means over any states that are degenerate with them. Those within 0.3 eV can differ, since a flatter band nearby can outweigh that state.", "The rest of the states lies in shells that aren't named, such as most elements' outer s, or in no orbital, as between the atoms. Most metals' empty p shells aren't projected on, so their neighbours' counts and shares take in part of that weight.", "These states are calculated without spin–orbit coupling, which would split Ir 5d and Rb 4p.", "The remaining notes are on the crystal's structure and ground state.", "r²SCAN+rVV10 puts Cu's and Ag's filled d levels too high, so such a compound's gap is typically 1 to 2 eV too narrow, and can close."], "structure": {"cell": {"a": 6.661, "c": 21.609}, "sites": [["Rb", "3a", 0, 0, 0], ["Ag", "6c", 0, 0, 0.1753], ["Ir", "3b", 0, 0, 0.5], ["Cl", "18f", 0.0041, 0.2897, 0.563]], "relaxed_in": "r²SCAN+rVV10", "starting_structure": "a calculated one from the Alexandria database"}, "values": {"filled_shells": {"Rb 4p": {"electrons_per_atom": 6.0, "centre_eV": -10.28, "lower_mark_eV": -10.3, "upper_mark_eV": -10.3}, "Ag 4d": {"electrons_per_atom": 9.9, "centre_eV": -1.89, "lower_mark_eV": -3.6, "upper_mark_eV": -0.6}, "Ir 5d": {"electrons_per_atom": 7.4, "centre_eV": -2.31, "lower_mark_eV": -5.2, "upper_mark_eV": -0.1}, "Cl 3p": {"electrons_per_atom": 5.5, "centre_eV": -3.34, "lower_mark_eV": -5.2, "upper_mark_eV": -0.8}}, "shares_within_0.3_eV_of_the_valence_band_top_percent": {"Ir 5d": 41, "Cl 3p": 38, "Ag 4d": 20, "the rest": 2}, "shares_within_0.3_eV_of_the_conduction_band_bottom_percent": {"Ir 5d": 52, "Cl 3p": 37, "the rest": 10}, "shares_of_the_highest_filled_state_percent": {"Ir 5d": 40, "Cl 3p": 39, "Ag 4d": 20, "the rest": 1}, "shares_of_the_lowest_empty_state_percent": {"Ir 5d": 52, "Cl 3p": 34, "the rest": 14}}, "ground_state": {"method": "r²SCAN+rVV10", "program": "our DFT code", "energy_above_hull_meV_per_atom": 37, "magnetic_order": "none"}, "notes_on_the_results": {"notes": ["The highest energy at which Rb 4p holds most of the states is −10.24 eV, and the next band begins 4.40 eV above that."]}, "run_times": {"this_property": ["Our DFT code, r²SCAN+rVV10 single point with density of states (10 atoms, 5×5×5 k-mesh, 10×10×10 k-mesh for the density of states): 19 s on 16 vCPUs (AMD EPYC)."]}}